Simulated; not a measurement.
{"formula": "CoIrGe4", "space_group": "P4/mmm", "property": "relaxed structure and formation energy", "method": {"name": "r²SCAN", "program": "dft", "known_error": "On alloys and other crystals with few anions or none in our tests, it missed measured formation enthalpies by 0.05 eV per atom and volumes by 1.5% on average. Its competing phases and elements may have used any of our builds. Put on one zero, their energies agreed within 0.13 meV per atom in nine of ten, but about one magnetic run in fifty ended in another state."}, "notes": ["A learned potential took the relaxation's first steps, and DFT finished it. No distortion of lower symmetry was looked for, except any that an order of spins or orbitals brings, so the crystal may be unstable against one.", "The values with spin–orbit coupling rest on a further run, with no atom moved. All the others leave it out.", "The hull is built from a list of measured and predicted phases of these elements, in the same method. Most of those were relaxed by a learned potential and then loosely by DFT, which in a few left the potential's cell as it was.", "In our tests the cohesive energies of 22 transition metals missed by 0.4 eV per atom on average, and a compound carries its elements' errors in proportion.", "The states at the Fermi level are averaged over about 0.1 eV.", "The formation energy is relative to ferromagnetic fcc Co (lower in r²SCAN than its usual form), fcc Ir and diamond Ge.", "Our list of phases has no other structure of this formula, so none was compared.", "r²SCAN puts the magnetic metals Cr, Fe and Co too low in energy beside many of their compounds, so one that has been made can seem unstable, most of all where that element is among its competing phases. In our tests, the formation energies of CoSb, Co₂P, Zr₂Co, HfCo₂, FeGe, FeSi and Cr₃Si lay about 0.1 to 0.2 eV per atom above measured ones, but those of Pt's alloys with Cr or Fe (CrPt₃, FePt, FePt₃ and Fe₃Pt) lay about as far below."], "structure": {"cell": {"a": 4.035, "c": 5.871}, "sites": [["Co", "1a", 0, 0, 0], ["Ir", "1d", 0.5, 0.5, 0.5], ["Ge", "4i", 0, 0.5, 0.2322]], "relaxed_in": "r²SCAN", "before_relaxation": {"source": "a calculated one from the Alexandria database", "space_group": "C2/m", "cell": {"a": 5.775, "b": 5.785, "c": 5.925, "beta": 91.53}, "sites": [["Co", "2a", 0, 0, 0], ["Ir", "2d", 0, 0.5, 0.5], ["Ge", "8j", 0.2498, 0.2447, 0.7674]]}}, "values": {"formation_energy_eV_per_atom": -0.097, "energy_above_hull_meV_per_atom": 71, "cohesive_energy_eV_per_atom": 4.66, "band_gap_eV": 0.0, "states_at_fermi_level_per_eV_per_atom": 0.4, "unenhanced_sommerfeld_coefficient_mJ_per_K2_per_mol_of_atoms": 0.94, "density_g_per_cm3": 9.41, "volume_Å3_per_atom": 15.93, "magnetic_order": "none", "formation_energy_with_spin_orbit_eV_per_atom": -0.092, "band_gap_with_spin_orbit_eV": 0.0, "states_at_fermi_level_with_spin_orbit_per_eV_per_atom": 0.41, "dimensions_of_bonding": 3, "is_polar": false, "nearest_neighbours_Å": {"Co–Ge": 2.43, "Ir–Ge": 2.56}, "neighbours": {"Co": "8 Ge at 2.43 Å [cube]", "Ir": "8 Ge at 2.56 Å [cube]", "Ge": "2 Co at 2.43 Å, 2 Ir at 2.56 Å and 5 Ge (1 at 2.73 and 4 at 2.85 Å)"}, "lowest_mixture_of_other_formulas": [{"formula": "Ir4Ge5", "space_group": "P-4c2", "share_of_atoms": 0.375, "formation_energy_eV_per_atom": -0.355, "structure_is_from": "the Materials Project"}, {"formula": "CoGe", "space_group": "Pnma", "share_of_atoms": 0.333, "formation_energy_eV_per_atom": -0.104, "structure_is_by_analogy": true}, {"formula": "Ge", "share_of_atoms": 0.292}], "energy_above_that_mixture_meV_per_atom": 71}, "notes_on_the_results": {"notes": ["The crystal's relaxation began in space group C2/m with 6 atoms in the primitive cell, and ended within 0.03 Å of the higher symmetry of space group P4/mmm.", "No lower state came from starting with parallel or opposed spins."]}, "run_times": {"relaxation_and_ground_state": ["The learned potential PET-OMat, first guess at the structure, which DFT may not use (6 atoms): 8 s on 4 vCPUs (Intel Xeon).", "r²SCAN single point, 8 runs (6 atoms): from 10 s (360 k-points, light settings) to 22 s (360 k-points, spin-polarised, light settings) on 4 vCPUs (AMD EPYC), summing to 1.8 min.", "r²SCAN single point, 5 runs (12 atoms, 180 k-points, spin-polarised, light settings): 11 to 18 s each on 16 vCPUs (AMD EPYC), summing to 71 s.", "r²SCAN relaxation, 2 runs (6 atoms, 6 steps): 8 s (405 k-points) and 19 s (864 k-points) on 16 vCPUs (AMD EPYC).", "r²SCAN single point with band energies (6 atoms, 490 k-points, bands at 205 k-points): 18 s on 4 vCPUs (AMD EPYC).", "r²SCAN single point with density of states (6 atoms, 245 k-points, 1,960-point k-mesh for the density of states): 9 s on 4 vCPUs (Intel Xeon).", "r²SCAN+SOC single point with density of states (6 atoms, 245 k-points, 1,960-point k-mesh for the density of states): 15 s on 16 vCPUs (AMD EPYC).", "Together these used 40 vCPU-minutes."]}}